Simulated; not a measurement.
{"formula": "MgPdPt4Sb", "space_group": "P4/mmm", "property": "relaxed structure and formation energy", "method": {"name": "r²SCAN", "program": "our DFT code", "known_error": "On alloys and other crystals with few anions or none in our tests, it missed measured formation enthalpies by 0.05 eV per atom and volumes by 1.5% on average. Its competing phases and elements may have used any of our builds. Put on one zero, their energies agreed within 0.13 meV per atom in nine of ten, but about one magnetic run in fifty ended in another state."}, "notes": ["A learned potential took the relaxation's first steps, and DFT finished it. No distortion of lower symmetry was looked for, except any that an order of spins or orbitals brings, so the crystal may be unstable against one.", "The values with spin–orbit coupling rest on a further run, with no atom moved. All the others leave it out. In our tests on six compounds, our DFT code and VASP differed by 0.01 eV per atom on average in the coupling's effect on the formation energy.", "The hull is built from a list of measured and predicted phases of these elements, in the same method. Most of those were relaxed by a learned potential and then loosely by DFT, which in a few left the potential's cell as it was.", "In our tests the cohesive energies of 22 transition metals missed by 0.4 eV per atom on average, and a compound carries its elements' errors in proportion.", "The states at the Fermi level are averaged over about 0.1 eV.", "Our list of phases has no other structure of this formula, so none was compared."], "values": {"formation_energy_eV_per_atom": -0.529, "energy_above_hull_meV_per_atom": 18, "cohesive_energy_eV_per_atom": 4.97, "band_gap_eV": 0.0, "states_at_fermi_level_per_eV_per_atom": 0.33, "unenhanced_sommerfeld_coefficient_mJ_per_K2_per_mol_of_atoms": 0.77, "density_g_per_cm3": 14.5, "volume_Å3_per_atom": 16.9, "magnetic_order": "none", "formation_energy_with_spin_orbit_eV_per_atom": -0.49, "band_gap_with_spin_orbit_eV": 0.0, "states_at_fermi_level_with_spin_orbit_per_eV_per_atom": 0.36, "dimensions_of_bonding": 3, "is_polar": false, "nearest_neighbours_Å": {"Pt–Sb": 2.68, "Mg–Pt": 2.79, "Pd–Pt": 2.79}, "neighbours": {"Mg": "8 Pt at 2.79 Å and 4 Pd at 2.80 Å [cuboctahedron]", "Pd": "8 Pt at 2.79 Å and 4 Mg at 2.80 Å [cuboctahedron]", "Pt": "2 Sb at 2.68 Å, 2 Mg at 2.79 Å, 2 Pd at 2.79 Å and 4 Pt at 2.80 Å", "Sb": "8 Pt at 2.68 Å [distorted cube]"}, "shortest_distances_of_other_pairs_Å": {"Pd–Sb": 3.77, "Mg–Mg": 3.96, "Pd–Pd": 3.96, "Sb–Sb": 3.96}, "lowest_mixture_of_other_formulas": [{"formula": "MgPt5Sb", "space_group": "P4/mmm", "share_of_atoms": 0.542, "formation_energy_eV_per_atom": -0.535, "structure_is_by_analogy": true}, {"formula": "Pd8Sb3", "space_group": "R-3c", "share_of_atoms": 0.196, "formation_energy_eV_per_atom": -0.45, "structure_is_from": "the Materials Project"}, {"formula": "MgPt3", "space_group": "Pm-3m", "share_of_atoms": 0.167, "formation_energy_eV_per_atom": -0.625, "structure_is_from": "the Materials Project"}, {"formula": "Mg2Pt5Sb", "space_group": "Pbam", "share_of_atoms": 0.095, "formation_energy_eV_per_atom": -0.672, "structure_is_from": "Alexandria"}], "energy_above_that_mixture_meV_per_atom": 18}, "structure": {"cell": {"a": 3.959, "c": 7.55}, "sites": [["Mg", "1a", 0, 0, 0], ["Pd", "1c", 0.5, 0.5, 0], ["Pt", "4i", 0, 0.5, 0.261], ["Sb", "1d", 0.5, 0.5, 0.5]], "relaxed_in": "r²SCAN", "before_relaxation": {"source": "a calculated one from the Open Quantum Materials Database", "space_group": "P4/mmm", "cell": {"a": 3.99, "c": 7.625}, "sites": [["Mg", "1a", 0, 0, 0], ["Pd", "1c", 0.5, 0.5, 0], ["Pt", "4i", 0, 0.5, 0.26], ["Sb", "1d", 0.5, 0.5, 0.5]]}}, "notes_on_the_results": {"notes": ["The formation energy is relative to hcp Mg, fcc Pd (ferromagnetic in r²SCAN, unlike the real metal; the moments lower that metal by about 10 meV per Pd atom), fcc Pt and rhombohedral Sb.", "No lower state came from starting with parallel or opposed spins."]}, "run_times": {"relaxation_and_ground_state": ["The learned potential PET-MAD, first guess at the structure, which DFT may not use (7 atoms): 14 s on 4 vCPUs (Intel Xeon).", "Our DFT code, r²SCAN single point, 12 runs: from 7 s (7 atoms, 294 k-points, light settings) to 24 s (14 atoms, 196 k-points, spin-polarised, light settings) on 4 vCPUs, summing to 2.4 min.", "Our DFT code, r²SCAN single point (14 atoms, 192 k-points, spin-polarised, light settings): 17 s on 16 vCPUs (AMD EPYC).", "Our DFT code, r²SCAN relaxation (7 atoms, 300 k-points, 5 steps): 13 s on 4 vCPUs (Intel Xeon).", "Our DFT code, r²SCAN single point with band energies (7 atoms, 384 k-points, bands at 175 k-points): 12 s on 4 vCPUs (Intel Xeon).", "Our DFT code, r²SCAN single point with density of states (7 atoms, 144 k-points, 1,152-point k-mesh for the density of states): 12 s on 4 vCPUs (Intel Xeon).", "Our DFT code, r²SCAN+SOC single point with density of states (7 atoms, 144 k-points, 1,152-point k-mesh for the density of states): 13 s on 16 vCPUs (AMD EPYC).", "Together these used 21 vCPU-minutes."]}}